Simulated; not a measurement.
{"formula": "Rb3TiSe3", "space_group": "C2/m", "property": "electric field gradients and quadrupole couplings", "method": {"name": "r²SCAN+rVV10", "program": "dft", "known_error": "In our tests on 74 crystals, none a known magnet or with a U, 83 quadrupole couplings lay typically 10% from the measured ones, but small ones can be far off, and in four salts with nearly degenerate d orbitals Fe's Mössbauer splittings were mostly 1.6 to 3 times too large."}, "notes": ["The gradients are for atoms at rest. Vzz is the tensor's principal value of largest size. A coupling is the size of eQVzz/h, for the isotope's tabulated quadrupole moment Q (Stone, IAEA, INDC(NDS)-0833, 2021). A site's number counts its element's sites in the structure's order.", "The gradients are those of the magnetic state, whose order, uneven filling of the orbitals or slight distortion can give a site a gradient or an asymmetry that the structure's symmetry forbids. Where it makes a site's atoms differ, the largest is given. An NQR line leaves out the hyperfine field of that order, which would split it.", "The remaining notes are on the crystal's structure and ground state.", "r²SCAN+rVV10 can choose the wrong magnetic order, or give one to a crystal that really has none."], "caution": "Some of these results are doubtful; see the notes after them.", "structure": {"cell": {"a": 8.865, "b": 13.294, "c": 8.458, "beta": 106.01}, "sites": [["Rb", "4g", 0, 0.169, 0], ["Rb", "4h", 0, 0.2854, 0.5], ["Rb", "4i", 0.3894, 0, 0.1323], ["Ti", "4i", 0.1437, 0, 0.6387], ["Se", "4i", 0.1305, 0, 0.3423], ["Se", "8j", 0.221, 0.3518, 0.2244]], "relaxed_in": "r²SCAN+rVV10", "starting_structure": "a calculated one from the Alexandria database"}, "values": {"sites": {"Rb1": {"Vzz_1e21_V_per_m2": -2.63, "asymmetry": 0.11, "isotope": "87Rb", "quadrupole_coupling_size_MHz": 8.48, "highest_NQR_line_MHz": 4.25}, "Rb2": {"Vzz_1e21_V_per_m2": 3.07, "asymmetry": 0.59, "isotope": "87Rb", "quadrupole_coupling_size_MHz": 9.92, "highest_NQR_line_MHz": 5.24}, "Rb3": {"Vzz_1e21_V_per_m2": -2.02, "asymmetry": 0.24, "isotope": "87Rb", "quadrupole_coupling_size_MHz": 6.51, "highest_NQR_line_MHz": 3.28}, "Ti": {"Vzz_1e21_V_per_m2": 6.0, "asymmetry": 0.75, "Vzz_axis": "along b", "isotope": "49Ti", "quadrupole_coupling_size_MHz": 35.9, "highest_NQR_line_MHz": 7.23}, "Se1": {"Vzz_1e21_V_per_m2": 3.48, "asymmetry": 0.94}, "Se2": {"Vzz_1e21_V_per_m2": 1.71, "asymmetry": 0.68}}}, "ground_state": {"method": "r²SCAN+rVV10", "program": "dft", "energy_above_hull_meV_per_atom": 9, "magnetic_order": "antiferromagnetic", "kind_of_order_is_decided_in_this_method": false}, "notes_on_the_results": {"notes": ["Where the asymmetry is near 1, Vzz's sign and axis say little.", "The remaining notes are on the crystal's structure and ground state.", "The magnetic order is undecided, since the lowest states are too close to rank with confidence.", "Where a spin is spread over several atoms, as here, the gap in r²SCAN+rVV10 was typically about half of HSE06's in our tests."]}, "run_times": {"this_property": ["r²SCAN+rVV10 single point with electric field gradients (14 atoms, 84 k-points, spin-polarised): 3.0 min on 16 vCPUs (Intel Xeon)."]}}